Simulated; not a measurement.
{"material": "amorphous La₀.₈Zr₀.₂O₁.₁₆N₀.₂₉ on 4H-SiC", "family": "amorphous insulators on GaN and silicon carbide", "design": {"channel": "4H-SiC", "host": "La", "guest": "Zr", "share": 0.2, "nitrogen": 0.2}, "what": "one periodic stack of partly crystallised La₀.₈Zr₀.₂O₁.₁₆N₀.₂₉ and 4H-SiC(0001), with two interfaces", "formula": "La28Zr7C120H24N12O50Si120", "method": "Quenched from the melt with the learned potential PET-MAD, and partly relaxed in r²SCAN with the channel's inner planes held. The barriers use this stack's line-up, HSE06 edges for the channel, and dielectric-dependent PBE0 edges for the vibrating glass. The channel is two mirrored halves, whose backs are capped with hydrogen and face each other across a gap.", "check_against_measurements": {"summary": "Barriers for holes were compared with 18 photoemission values from three groups, mostly of simple oxides on GaN. A change of insulator within one group's values was 0.63 eV off, against 1.03 eV for predicting no change, but among the metal oxides alone it was hardly better than predicting no change. Barriers for electrons failed the same check (1.6 eV off, no better than no change), and oxynitrides, the interface's own dipole and the other properties are unchecked.", "properties": {"barrier for holes": {"bar": "missed, with an error in a change of 0.63 eV, where 0.5 was allowed and predicting no change gives 1.03", "least_change_taken_as_resolved": "0.65 eV"}}, "failed": {"barrier for electrons": "an error in a change of 1.63 eV, against a bar of 0.50 and 1.60 for predicting no change"}}, "known_limit": "Against 12 measured cases on GaN and SiC, ten of this method's conduction edges were within about 0.8 eV, as often high as low. MgO's was about 3 eV too low, and that of an oxide of Al and Ti 1.5 eV too high. So a change in the barrier for electrons between insulators was no better than predicting none.", "caveats": ["By our own rule, a cell is partly crystallised if its cations' strongest Bragg peak is over half a perfect crystal's. Glassy ones have 0.15 to 0.4 of it, and some lie between.", "The hybrid's gaps of these glasses can miss those of real films by about 2 eV either way. Silica's is 9.9 eV against a measured 8.9 (Afanas'ev and Stesmans, 2000), and MgO's barriers on GaN are 2.3 eV for holes and 0.1 for electrons, against a measured 1.2 and 2.8 (Supardan and colleagues, 2019)."], "caution": "Some of these results are doubtful; see the notes after them.", "quench_ps": 13.8, "partly_crystallised": true, "strongest_bragg_peak_of_the_cations": 0.692, "barriers_ev": {"electrons": -0.14, "holes": 0.556}, "r2scan_gap_at_one_k_point_ev": 1.665, "largest_force_left_ev_angstrom": 0.15, "structure_from_learned_potential": {"lattice_angstrom": [[9.228, 5.328, 0.0], [-9.228, 5.328, 0.0], [0.0, 0.0, 46.08]], "sites_fractional": [["Si", 0.9955, 0.496, 0.5947], ["Si", 0.1669, 0.8359, 0.5946], ["Si", 0.0042, 0.0019, 0.5957], ["Si", 0.1638, 0.3322, 0.5886], ["Si", 0.3293, 0.6677, 0.5957], ["Si", 0.3337, 0.1765, 0.5956], ["Si", 0.4971, 0.503, 0.5932], ["Si", 0.6664, 0.8329, 0.5973], ["Si", 0.5005, 0.0093, 0.5996], ["Si", 0.6646, 0.3447, 0.5949], ["Si", 0.8379, 0.6709, 0.5958], ["Si", 0.8379, 0.1642, 0.5954], ["C", 0.164, 0.6659, 0.5814], ["C", 0.3347, 0.0063, 0.5824], ["C", 0.1657, 0.1664, 0.5797], ["C", 0.3311, 0.5034, 0.5799], ["C", 0.4993, 0.8369, 0.5837], ["C", 0.498, 0.3374, 0.5801], ["C", 0.668, 0.6687, 0.5817], ["C", 0.8335, 0.9973, 0.5819], ["C", 0.6701, 0.1731, 0.5836], ["C", 0.8342, 0.504, 0.5808], ["C", 0.0012, 0.836, 0.5809], ["C", 0.9968, 0.332, 0.5798], ["Si", 0.1663, 0.6667, 0.5404], ["Si", 0.3342, 0.0014, 0.5411], ["Si", 0.1664, 0.1658, 0.5393], ["Si", 0.333, 0.5009, 0.5392], ["Si", 0.5, 0.8346, 0.5415], ["Si", 0.4998, 0.3336, 0.5398], ["Si", 0.6674, 0.6676, 0.5406], ["Si", 0.8328, 0.9988, 0.5407], ["Si", 0.6669, 0.1674, 0.5414], ["Si", 0.8335, 0.5009, 0.5402], ["Si", 0.9999, 0.8337, 0.5403], ["Si", 0.9989, 0.3328, 0.5393], ["C", 0.1667, 0.5, 0.5265], ["C", 0.3333, 0.8333, 0.5265], ["C", 0.1667, 1.0, 0.5265], ["C", 0.3333, 0.3333, 0.5265], ["C", 0.5, 0.6667, 0.5265], ["C", 0.5, 0.1667, 0.5265], ["C", 0.6667, 0.5, 0.5265], ["C", 0.8333, 0.8333, 0.5265], ["C", 0.6667, 1.0, 0.5265], ["C", 0.8333, 0.3333, 0.5265], ["C", 0.0, 0.6667, 0.5265], ["C", 0.0, 0.1667, 0.5265], ["Si", 0.1667, 0.5, 0.4854], ["Si", 0.3333, 0.8333, 0.4854], ["Si", 0.1667, 1.0, 0.4854], ["Si", 0.3333, 0.3333, 0.4854], ["Si", 0.5, 0.6667, 0.4854], ["Si", 0.5, 0.1667, 0.4854], ["Si", 0.6667, 0.5, 0.4854], ["Si", 0.8333, 0.8333, 0.4854], ["Si", 0.6667, 1.0, 0.4854], ["Si", 0.8333, 0.3333, 0.4854], ["Si", 0.0, 0.6667, 0.4854], ["Si", 0.0, 0.1667, 0.4854], ["C", 0.1667, 0.6667, 0.4717], ["C", 0.3333, 0.0, 0.4717], ["C", 0.1667, 0.1667, 0.4717], ["C", 0.3333, 0.5, 0.4717], ["C", 0.5, 0.8333, 0.4717], ["C", 0.5, 0.3333, 0.4717], ["C", 0.6667, 0.6667, 0.4717], ["C", 0.8333, 0.0, 0.4717], ["C", 0.6667, 0.1667, 0.4717], ["C", 0.8333, 0.5, 0.4717], ["C", 0.0, 0.8333, 0.4717], ["C", 0.0, 0.3333, 0.4717], ["Si", 0.1667, 0.6667, 0.4308], ["Si", 0.3333, 0.0, 0.4308], ["Si", 0.1667, 0.1667, 0.4308], ["Si", 0.3333, 0.5, 0.4308], ["Si", 0.5, 0.8333, 0.4308], ["Si", 0.5, 0.3333, 0.4308], ["Si", 0.6667, 0.6667, 0.4308], ["Si", 0.8333, 0.0, 0.4308], ["Si", 0.6667, 0.1667, 0.4308], ["Si", 0.8333, 0.5, 0.4308], ["Si", 0.0, 0.8333, 0.4308], ["Si", 0.0, 0.3333, 0.4308], ["C", 1.0, 0.5, 0.4172], ["C", 0.1667, 0.8333, 0.4172], ["C", 0.0, 0.0, 0.4172], ["C", 0.1667, 0.3333, 0.4172], ["C", 0.3333, 0.6667, 0.4172], ["C", 0.3333, 0.1667, 0.4172], ["C", 0.5, 0.5, 0.4172], ["C", 0.6667, 0.8333, 0.4172], ["C", 0.5, 1.0, 0.4172], ["C", 0.6667, 0.3333, 0.4172], ["C", 0.8333, 0.6667, 0.4172], ["C", 0.8333, 0.1667, 0.4172], ["Si", 1.0, 0.5, 0.3761], ["Si", 0.1667, 0.8333, 0.3761], ["Si", 0.0, 0.0, 0.3761], ["Si", 0.1667, 0.3333, 0.3761], ["Si", 0.3333, 0.6667, 0.3761], ["Si", 0.3333, 0.1667, 0.3761], ["Si", 0.5, 0.5, 0.3761], ["Si", 0.6667, 0.8333, 0.3761], ["Si", 0.5, 1.0, 0.3761], ["Si", 0.6667, 0.3333, 0.3761], ["Si", 0.8333, 0.6667, 0.3761], ["Si", 0.8333, 0.1667, 0.3761], ["C", 0.1667, 0.6667, 0.3625], ["C", 0.3333, 0.0, 0.3625], ["C", 0.1667, 0.1667, 0.3625], ["C", 0.3333, 0.5, 0.3625], ["C", 0.5, 0.8333, 0.3625], ["C", 0.5, 0.3333, 0.3625], ["C", 0.6667, 0.6667, 0.3625], ["C", 0.8333, 0.0, 0.3625], ["C", 0.6667, 0.1667, 0.3625], ["C", 0.8333, 0.5, 0.3625], ["C", 0.0, 0.8333, 0.3625], ["C", 0.0, 0.3333, 0.3625], ["H", 0.1667, 0.6667, 0.3392], ["H", 0.3333, 0.0, 0.3392], ["H", 0.1667, 0.1667, 0.3392], ["H", 0.3333, 0.5, 0.3392], ["H", 0.5, 0.8333, 0.3392], ["H", 0.5, 0.3333, 0.3392], ["H", 0.6667, 0.6667, 0.3392], ["H", 0.8333, 0.0, 0.3392], ["H", 0.6667, 0.1667, 0.3392], ["H", 0.8333, 0.5, 0.3392], ["H", 0.0, 0.8333, 0.3392], ["H", 0.0, 0.3333, 0.3392], ["Si", 0.0023, 0.5009, 0.9986], ["Si", 0.1665, 0.8336, 0.9983], ["Si", 0.0001, 0.9982, 0.0011], ["Si", 0.1668, 0.3314, 0.9997], ["Si", 0.3354, 0.6644, 0.9971], ["Si", 0.3306, 0.1674, 0.0001], ["Si", 0.4998, 0.5, 0.0006], ["Si", 0.668, 0.8325, 0.0027], ["Si", 0.5009, 0.0012, 0.9993], ["Si", 0.6664, 0.3329, 0.9976], ["Si", 0.8352, 0.6655, 0.0016], ["Si", 0.8331, 0.1649, 0.9996], ["C", 0.1696, 0.6681, 0.012], ["C", 0.3328, 0.9993, 0.0129], ["C", 0.1647, 0.1652, 0.0145], ["C", 0.3335, 0.5003, 0.0137], ["C", 0.4986, 0.8326, 0.0131], ["C", 0.5004, 0.3334, 0.0133], ["C", 0.6672, 0.6652, 0.0145], ["C", 0.8346, 0.0005, 0.0144], ["C", 0.667, 0.1666, 0.0131], ["C", 0.8341, 0.4977, 0.0134], ["C", 0.0022, 0.8328, 0.0142], ["C", 0.9997, 0.333, 0.0131], ["Si", 0.1675, 0.6671, 0.0537], ["Si", 0.3331, 0.9995, 0.0541], ["Si", 0.1664, 0.1667, 0.0548], ["Si", 0.3331, 0.5003, 0.0543], ["Si", 0.4996, 0.833, 0.0543], ["Si", 0.5002, 0.3333, 0.0542], ["Si", 0.6665, 0.6664, 0.0552], ["Si", 0.8333, 0.0002, 0.055], ["Si", 0.6667, 0.167, 0.0541], ["Si", 0.8334, 0.4989, 0.0542], ["Si", 0.0012, 0.8333, 0.0548], ["Si", 0.9998, 0.3335, 0.0541], ["C", 0.1667, 0.5, 0.0682], ["C", 0.3333, 0.8333, 0.0682], ["C", 0.1667, 1.0, 0.0682], ["C", 0.3333, 0.3333, 0.0682], ["C", 0.5, 0.6667, 0.0682], ["C", 0.5, 0.1667, 0.0682], ["C", 0.6667, 0.5, 0.0682], ["C", 0.8333, 0.8333, 0.0682], ["C", 0.6667, 1.0, 0.0682], ["C", 0.8333, 0.3333, 0.0682], ["C", 0.0, 0.6667, 0.0682], ["C", 0.0, 0.1667, 0.0682], ["Si", 0.1667, 0.5, 0.1093], ["Si", 0.3333, 0.8333, 0.1093], ["Si", 0.1667, 1.0, 0.1093], ["Si", 0.3333, 0.3333, 0.1093], ["Si", 0.5, 0.6667, 0.1093], ["Si", 0.5, 0.1667, 0.1093], ["Si", 0.6667, 0.5, 0.1093], ["Si", 0.8333, 0.8333, 0.1093], ["Si", 0.6667, 1.0, 0.1093], ["Si", 0.8333, 0.3333, 0.1093], ["Si", 0.0, 0.6667, 0.1093], ["Si", 0.0, 0.1667, 0.1093], ["C", 0.1667, 0.6667, 0.123], ["C", 0.3333, 0.0, 0.123], ["C", 0.1667, 0.1667, 0.123], ["C", 0.3333, 0.5, 0.123], ["C", 0.5, 0.8333, 0.123], ["C", 0.5, 0.3333, 0.123], ["C", 0.6667, 0.6667, 0.123], ["C", 0.8333, 0.0, 0.123], ["C", 0.6667, 0.1667, 0.123], ["C", 0.8333, 0.5, 0.123], ["C", 0.0, 0.8333, 0.123], ["C", 0.0, 0.3333, 0.123], ["Si", 0.1667, 0.6667, 0.1639], ["Si", 0.3333, 0.0, 0.1639], ["Si", 0.1667, 0.1667, 0.1639], ["Si", 0.3333, 0.5, 0.1639], ["Si", 0.5, 0.8333, 0.1639], ["Si", 0.5, 0.3333, 0.1639], ["Si", 0.6667, 0.6667, 0.1639], ["Si", 0.8333, 0.0, 0.1639], ["Si", 0.6667, 0.1667, 0.1639], ["Si", 0.8333, 0.5, 0.1639], ["Si", 0.0, 0.8333, 0.1639], ["Si", 0.0, 0.3333, 0.1639], ["C", 1.0, 0.5, 0.1775], ["C", 0.1667, 0.8333, 0.1775], ["C", 0.0, 0.0, 0.1775], ["C", 0.1667, 0.3333, 0.1775], ["C", 0.3333, 0.6667, 0.1775], ["C", 0.3333, 0.1667, 0.1775], ["C", 0.5, 0.5, 0.1775], ["C", 0.6667, 0.8333, 0.1775], ["C", 0.5, 1.0, 0.1775], ["C", 0.6667, 0.3333, 0.1775], ["C", 0.8333, 0.6667, 0.1775], ["C", 0.8333, 0.1667, 0.1775], ["Si", 1.0, 0.5, 0.2186], ["Si", 0.1667, 0.8333, 0.2186], ["Si", 0.0, 0.0, 0.2186], ["Si", 0.1667, 0.3333, 0.2186], ["Si", 0.3333, 0.6667, 0.2186], ["Si", 0.3333, 0.1667, 0.2186], ["Si", 0.5, 0.5, 0.2186], ["Si", 0.6667, 0.8333, 0.2186], ["Si", 0.5, 1.0, 0.2186], ["Si", 0.6667, 0.3333, 0.2186], ["Si", 0.8333, 0.6667, 0.2186], ["Si", 0.8333, 0.1667, 0.2186], ["C", 0.1667, 0.6667, 0.2323], ["C", 0.3333, 0.0, 0.2323], ["C", 0.1667, 0.1667, 0.2323], ["C", 0.3333, 0.5, 0.2323], ["C", 0.5, 0.8333, 0.2323], ["C", 0.5, 0.3333, 0.2323], ["C", 0.6667, 0.6667, 0.2323], ["C", 0.8333, 0.0, 0.2323], ["C", 0.6667, 0.1667, 0.2323], ["C", 0.8333, 0.5, 0.2323], ["C", 0.0, 0.8333, 0.2323], ["C", 0.0, 0.3333, 0.2323], ["H", 0.1667, 0.6667, 0.2555], ["H", 0.3333, 0.0, 0.2555], ["H", 0.1667, 0.1667, 0.2555], ["H", 0.3333, 0.5, 0.2555], ["H", 0.5, 0.8333, 0.2555], ["H", 0.5, 0.3333, 0.2555], ["H", 0.6667, 0.6667, 0.2555], ["H", 0.8333, 0.0, 0.2555], ["H", 0.6667, 0.1667, 0.2555], ["H", 0.8333, 0.5, 0.2555], ["H", 0.0, 0.8333, 0.2555], ["H", 0.0, 0.3333, 0.2555], ["O", 0.0602, 0.876, 0.7542], ["O", 0.4037, 0.9097, 0.9011], ["O", 0.9836, 0.4705, 0.6295], ["La", 0.3891, 0.5696, 0.7311], ["O", 0.9027, 0.3839, 0.8686], ["O", 0.5315, 0.0888, 0.7532], ["O", 0.4166, 0.4711, 0.6875], ["La", 0.8661, 0.9686, 0.6686], ["O", 0.3267, 0.2036, 0.63], ["Zr", 0.4749, 0.4989, 0.8753], ["N", 0.0709, 0.9921, 0.9048], ["O", 0.1536, 0.8316, 0.962], ["Zr", 0.123, 0.1032, 0.741], ["La", 0.4785, 0.839, 0.6658], ["O", 0.981, 0.1632, 0.8613], ["O", 0.9777, 0.9132, 0.8362], ["N", 0.6659, 0.3329, 0.9607], ["O", 0.5023, 0.9974, 0.9637], ["N", 0.9502, 0.6479, 0.9099], ["O", 0.4186, 0.3705, 0.9106], ["O", 0.173, 0.6182, 0.8533], ["N", 0.2893, 0.0994, 0.7181], ["O", 0.0258, 0.0134, 0.6307], ["O", 0.2751, 0.3241, 0.7472], ["La", 0.1824, 0.6788, 0.9255], ["Zr", 0.4745, 0.1044, 0.7966], ["O", 0.9919, 0.9877, 0.9658], ["O", 0.6976, 0.056, 0.6887], ["O", 0.8598, 0.1607, 0.6306], ["O", 0.8332, 0.1531, 0.9641], ["N", 0.2942, 0.3783, 0.8521], ["La", 0.292, 0.3339, 0.7989], ["La", 0.1692, 0.6118, 0.7964], ["N", 0.8277, 0.4887, 0.7022], ["O", 0.4641, 0.8096, 0.7227], ["O", 0.6561, 0.3705, 0.6297], ["Zr", 0.3267, 0.476, 0.9382], ["La", 0.1834, 0.1086, 0.8626], ["Zr", 0.1038, 0.3928, 0.8602], ["La", 0.9221, 0.6037, 0.8589], ["O", 0.9996, 0.8524, 0.6875], ["Zr", 0.979, 0.8272, 0.9354], ["O", 0.15, 0.5704, 0.7475], ["N", 0.0963, 0.0989, 0.7876], ["La", 0.9715, 0.3863, 0.7221], ["O", 0.8458, 0.6733, 0.6311], ["N", 0.1737, 0.3293, 0.9632], ["O", 0.3158, 0.6483, 0.6313], ["La", 0.2428, 0.0218, 0.6642], ["O", 0.7641, 0.0598, 0.9062], ["N", 0.464, 0.6596, 0.8959], ["O", 0.3212, 0.1656, 0.9654], ["O", 0.6129, 0.581, 0.7507], ["La", 0.0163, 0.1548, 0.9295], ["O", 0.9971, 0.6862, 0.8089], ["La", 0.5052, 0.3044, 0.737], ["O", 0.7711, 0.7902, 0.9235], ["Zr", 0.1068, 0.9088, 0.7998], ["La", 0.2463, 0.4187, 0.6521], ["O", 0.7028, 0.7673, 0.696], ["O", 0.0672, 0.3645, 0.8144], ["O", 0.0079, 0.5054, 0.9631], ["O", 0.681, 0.6016, 0.857], ["O", 0.652, 0.1395, 0.8176], ["La", 0.6372, 0.67, 0.7968], ["La", 0.0389, 0.6479, 0.6644], ["La", 0.8442, 0.3322, 0.9311], ["N", 0.5063, 0.0266, 0.6365], ["La", 0.8914, 0.0868, 0.8107], ["La", 0.8071, 0.8711, 0.8758], ["La", 0.6814, 0.9845, 0.7366], ["La", 0.6756, 0.5192, 0.9306], ["O", 0.2874, 0.8773, 0.7872], ["O", 0.1636, 0.8313, 0.6296], ["O", 0.4014, 0.6027, 0.7904], ["La", 0.5929, 0.8641, 0.9371], ["O", 0.7473, 0.8921, 0.7782], ["O", 0.4762, 0.506, 0.628], ["O", 0.8355, 0.6695, 0.9667], ["O", 0.1185, 0.4696, 0.6862], ["O", 0.294, 0.0434, 0.8272], ["La", 0.6452, 0.5645, 0.6621], ["La", 0.4166, 0.7962, 0.8613], ["O", 0.6392, 0.2842, 0.9003], ["O", 0.6586, 0.9016, 0.8446], ["La", 0.7032, 0.1609, 0.8669], ["O", 0.2668, 0.828, 0.6845], ["N", 0.4867, 0.2917, 0.7867], ["La", 0.7283, 0.2366, 0.656], ["O", 0.1428, 0.4237, 0.9078], ["O", 0.5052, 0.5112, 0.9648], ["La", 0.8486, 0.7083, 0.7254], ["O", 0.6697, 0.8271, 0.633], ["La", 0.2862, 0.8841, 0.734], ["N", 0.3474, 0.6631, 0.9596], ["O", 0.9562, 0.1182, 0.7223], ["La", 0.4372, 0.1288, 0.9306]]}, "structure_after_r2scan": {"lattice_angstrom": [[9.228, 5.328, 0.0], [-9.228, 5.328, 0.0], [0.0, 0.0, 46.08]], "sites_fractional": [["Si", 0.9943, 0.4963, 0.5942], ["Si", 0.1648, 0.8331, 0.5946], ["Si", 0.0029, 1.0, 0.5955], ["Si", 0.1638, 0.3321, 0.5837], ["Si", 0.327, 0.6647, 0.596], ["Si", 0.3347, 0.1759, 0.5957], ["Si", 0.5004, 0.502, 0.5932], ["Si", 0.6662, 0.8318, 0.5969], ["Si", 0.4988, 0.0062, 0.5999], ["Si", 0.6653, 0.3413, 0.595], ["Si", 0.8358, 0.6692, 0.5956], ["Si", 0.8378, 0.1622, 0.5955], ["C", 0.1636, 0.6647, 0.5812], ["C", 0.3333, 0.0047, 0.5828], ["C", 0.1658, 0.1662, 0.58], ["C", 0.3318, 0.5013, 0.5803], ["C", 0.4978, 0.8343, 0.5839], ["C", 0.499, 0.3357, 0.5802], ["C", 0.6675, 0.6682, 0.5814], ["C", 0.8334, 0.9965, 0.5817], ["C", 0.6696, 0.1703, 0.5837], ["C", 0.8327, 0.5025, 0.5806], ["C", 0.0002, 0.8346, 0.5809], ["C", 0.9971, 0.3316, 0.5798], ["Si", 0.1662, 0.6669, 0.5404], ["Si", 0.3343, 0.0012, 0.5413], ["Si", 0.1663, 0.165, 0.5389], ["Si", 0.334, 0.5013, 0.5388], ["Si", 0.4994, 0.8343, 0.5417], ["Si", 0.5004, 0.3333, 0.5399], ["Si", 0.6677, 0.6672, 0.5405], ["Si", 0.8324, 0.9981, 0.5407], ["Si", 0.6666, 0.1666, 0.5416], ["Si", 0.8332, 0.5011, 0.5402], ["Si", 0.9992, 0.8331, 0.5404], ["Si", 0.9982, 0.3328, 0.5387], ["C", 0.1667, 0.5, 0.5265], ["C", 0.3333, 0.8333, 0.5265], ["C", 0.1667, 1.0, 0.5265], ["C", 0.3333, 0.3333, 0.5265], ["C", 0.5, 0.6667, 0.5265], ["C", 0.5, 0.1667, 0.5265], ["C", 0.6667, 0.5, 0.5265], ["C", 0.8333, 0.8333, 0.5265], ["C", 0.6667, 1.0, 0.5265], ["C", 0.8333, 0.3333, 0.5265], ["C", 0.0, 0.6667, 0.5265], ["C", 0.0, 0.1667, 0.5265], ["Si", 0.1667, 0.5, 0.4854], ["Si", 0.3333, 0.8333, 0.4854], ["Si", 0.1667, 1.0, 0.4854], ["Si", 0.3333, 0.3333, 0.4854], ["Si", 0.5, 0.6667, 0.4854], ["Si", 0.5, 0.1667, 0.4854], ["Si", 0.6667, 0.5, 0.4854], ["Si", 0.8333, 0.8333, 0.4854], ["Si", 0.6667, 1.0, 0.4854], ["Si", 0.8333, 0.3333, 0.4854], ["Si", 0.0, 0.6667, 0.4854], ["Si", 0.0, 0.1667, 0.4854], ["C", 0.1667, 0.6667, 0.4717], ["C", 0.3333, 0.0, 0.4717], ["C", 0.1667, 0.1667, 0.4717], ["C", 0.3333, 0.5, 0.4717], ["C", 0.5, 0.8333, 0.4717], ["C", 0.5, 0.3333, 0.4717], ["C", 0.6667, 0.6667, 0.4717], ["C", 0.8333, 0.0, 0.4717], ["C", 0.6667, 0.1667, 0.4717], ["C", 0.8333, 0.5, 0.4717], ["C", 0.0, 0.8333, 0.4717], ["C", 0.0, 0.3333, 0.4717], ["Si", 0.1667, 0.6667, 0.4308], ["Si", 0.3333, 0.0, 0.4308], ["Si", 0.1667, 0.1667, 0.4308], ["Si", 0.3333, 0.5, 0.4308], ["Si", 0.5, 0.8333, 0.4308], ["Si", 0.5, 0.3333, 0.4308], ["Si", 0.6667, 0.6667, 0.4308], ["Si", 0.8333, 0.0, 0.4308], ["Si", 0.6667, 0.1667, 0.4308], ["Si", 0.8333, 0.5, 0.4308], ["Si", 0.0, 0.8333, 0.4308], ["Si", 0.0, 0.3333, 0.4308], ["C", 1.0, 0.5, 0.4172], ["C", 0.1667, 0.8333, 0.4172], ["C", 0.0, 0.0, 0.4172], ["C", 0.1667, 0.3333, 0.4172], ["C", 0.3333, 0.6667, 0.4172], ["C", 0.3333, 0.1667, 0.4172], ["C", 0.5, 0.5, 0.4172], ["C", 0.6667, 0.8333, 0.4172], ["C", 0.5, 1.0, 0.4172], ["C", 0.6667, 0.3333, 0.4172], ["C", 0.8333, 0.6667, 0.4172], ["C", 0.8333, 0.1667, 0.4172], ["Si", 1.0, 0.5, 0.3761], ["Si", 0.1667, 0.8333, 0.3761], ["Si", 0.0, 0.0, 0.3761], ["Si", 0.1667, 0.3333, 0.3761], ["Si", 0.3333, 0.6667, 0.3761], ["Si", 0.3333, 0.1667, 0.3761], ["Si", 0.5, 0.5, 0.3761], ["Si", 0.6667, 0.8333, 0.3761], ["Si", 0.5, 1.0, 0.3761], ["Si", 0.6667, 0.3333, 0.3761], ["Si", 0.8333, 0.6667, 0.3761], ["Si", 0.8333, 0.1667, 0.3761], ["C", 0.1667, 0.6667, 0.3625], ["C", 0.3333, 0.0, 0.3625], ["C", 0.1667, 0.1667, 0.3625], ["C", 0.3333, 0.5, 0.3625], ["C", 0.5, 0.8333, 0.3625], ["C", 0.5, 0.3333, 0.3625], ["C", 0.6667, 0.6667, 0.3625], ["C", 0.8333, 0.0, 0.3625], ["C", 0.6667, 0.1667, 0.3625], ["C", 0.8333, 0.5, 0.3625], ["C", 0.0, 0.8333, 0.3625], ["C", 0.0, 0.3333, 0.3625], ["H", 0.1667, 0.6667, 0.3392], ["H", 0.3333, 0.0, 0.3392], ["H", 0.1667, 0.1667, 0.3392], ["H", 0.3333, 0.5, 0.3392], ["H", 0.5, 0.8333, 0.3392], ["H", 0.5, 0.3333, 0.3392], ["H", 0.6667, 0.6667, 0.3392], ["H", 0.8333, 0.0, 0.3392], ["H", 0.6667, 0.1667, 0.3392], ["H", 0.8333, 0.5, 0.3392], ["H", 0.0, 0.8333, 0.3392], ["H", 0.0, 0.3333, 0.3392], ["Si", 0.0013, 0.4996, 0.9986], ["Si", 0.167, 0.8323, 0.9983], ["Si", 0.0023, 0.9976, 0.0011], ["Si", 0.1649, 0.3289, 0.9996], ["Si", 0.3332, 0.6619, 0.9965], ["Si", 0.3313, 0.1671, 0.0006], ["Si", 0.4987, 0.4983, 0.0006], ["Si", 0.6684, 0.8322, 0.0087], ["Si", 0.5009, 0.0037, 0.9983], ["Si", 0.6665, 0.3341, 0.9977], ["Si", 0.8379, 0.6664, 0.0013], ["Si", 0.8318, 0.1641, 0.9997], ["C", 0.1695, 0.6667, 0.0119], ["C", 0.3333, 0.9984, 0.0128], ["C", 0.1648, 0.1646, 0.0147], ["C", 0.3329, 0.4991, 0.0134], ["C", 0.4996, 0.8329, 0.0119], ["C", 0.5007, 0.3337, 0.0136], ["C", 0.6678, 0.6647, 0.0143], ["C", 0.8351, 0.9997, 0.0144], ["C", 0.6665, 0.1664, 0.0129], ["C", 0.8345, 0.4985, 0.0134], ["C", 0.0029, 0.8325, 0.0142], ["C", 0.9985, 0.3316, 0.013], ["Si", 0.167, 0.6662, 0.0535], ["Si", 0.3332, 0.9997, 0.054], ["Si", 0.1666, 0.1664, 0.0548], ["Si", 0.3322, 0.4993, 0.0542], ["Si", 0.4988, 0.8331, 0.0548], ["Si", 0.5, 0.3331, 0.0543], ["Si", 0.6667, 0.6654, 0.0557], ["Si", 0.8344, 0.0009, 0.0557], ["Si", 0.6665, 0.1675, 0.0539], ["Si", 0.8338, 0.4991, 0.0541], ["Si", 0.0018, 0.8332, 0.0547], ["Si", 0.9994, 0.3334, 0.054], ["C", 0.1667, 0.5, 0.0682], ["C", 0.3333, 0.8333, 0.0682], ["C", 0.1667, 1.0, 0.0682], ["C", 0.3333, 0.3333, 0.0682], ["C", 0.5, 0.6667, 0.0682], ["C", 0.5, 0.1667, 0.0682], ["C", 0.6667, 0.5, 0.0682], ["C", 0.8333, 0.8333, 0.0682], ["C", 0.6667, 1.0, 0.0682], ["C", 0.8333, 0.3333, 0.0682], ["C", 0.0, 0.6667, 0.0682], ["C", 0.0, 0.1667, 0.0682], ["Si", 0.1667, 0.5, 0.1093], ["Si", 0.3333, 0.8333, 0.1093], ["Si", 0.1667, 1.0, 0.1093], ["Si", 0.3333, 0.3333, 0.1093], ["Si", 0.5, 0.6667, 0.1093], ["Si", 0.5, 0.1667, 0.1093], ["Si", 0.6667, 0.5, 0.1093], ["Si", 0.8333, 0.8333, 0.1093], ["Si", 0.6667, 1.0, 0.1093], ["Si", 0.8333, 0.3333, 0.1093], ["Si", 0.0, 0.6667, 0.1093], ["Si", 0.0, 0.1667, 0.1093], ["C", 0.1667, 0.6667, 0.123], ["C", 0.3333, 0.0, 0.123], ["C", 0.1667, 0.1667, 0.123], ["C", 0.3333, 0.5, 0.123], ["C", 0.5, 0.8333, 0.123], ["C", 0.5, 0.3333, 0.123], ["C", 0.6667, 0.6667, 0.123], ["C", 0.8333, 0.0, 0.123], ["C", 0.6667, 0.1667, 0.123], ["C", 0.8333, 0.5, 0.123], ["C", 0.0, 0.8333, 0.123], ["C", 0.0, 0.3333, 0.123], ["Si", 0.1667, 0.6667, 0.1639], ["Si", 0.3333, 0.0, 0.1639], ["Si", 0.1667, 0.1667, 0.1639], ["Si", 0.3333, 0.5, 0.1639], ["Si", 0.5, 0.8333, 0.1639], ["Si", 0.5, 0.3333, 0.1639], ["Si", 0.6667, 0.6667, 0.1639], ["Si", 0.8333, 0.0, 0.1639], ["Si", 0.6667, 0.1667, 0.1639], ["Si", 0.8333, 0.5, 0.1639], ["Si", 0.0, 0.8333, 0.1639], ["Si", 0.0, 0.3333, 0.1639], ["C", 1.0, 0.5, 0.1775], ["C", 0.1667, 0.8333, 0.1775], ["C", 0.0, 0.0, 0.1775], ["C", 0.1667, 0.3333, 0.1775], ["C", 0.3333, 0.6667, 0.1775], ["C", 0.3333, 0.1667, 0.1775], ["C", 0.5, 0.5, 0.1775], ["C", 0.6667, 0.8333, 0.1775], ["C", 0.5, 1.0, 0.1775], ["C", 0.6667, 0.3333, 0.1775], ["C", 0.8333, 0.6667, 0.1775], ["C", 0.8333, 0.1667, 0.1775], ["Si", 1.0, 0.5, 0.2186], ["Si", 0.1667, 0.8333, 0.2186], ["Si", 0.0, 0.0, 0.2186], ["Si", 0.1667, 0.3333, 0.2186], ["Si", 0.3333, 0.6667, 0.2186], ["Si", 0.3333, 0.1667, 0.2186], ["Si", 0.5, 0.5, 0.2186], ["Si", 0.6667, 0.8333, 0.2186], ["Si", 0.5, 1.0, 0.2186], ["Si", 0.6667, 0.3333, 0.2186], ["Si", 0.8333, 0.6667, 0.2186], ["Si", 0.8333, 0.1667, 0.2186], ["C", 0.1667, 0.6667, 0.2323], ["C", 0.3333, 0.0, 0.2323], ["C", 0.1667, 0.1667, 0.2323], ["C", 0.3333, 0.5, 0.2323], ["C", 0.5, 0.8333, 0.2323], ["C", 0.5, 0.3333, 0.2323], ["C", 0.6667, 0.6667, 0.2323], ["C", 0.8333, 0.0, 0.2323], ["C", 0.6667, 0.1667, 0.2323], ["C", 0.8333, 0.5, 0.2323], ["C", 0.0, 0.8333, 0.2323], ["C", 0.0, 0.3333, 0.2323], ["H", 0.1667, 0.6667, 0.2555], ["H", 0.3333, 0.0, 0.2555], ["H", 0.1667, 0.1667, 0.2555], ["H", 0.3333, 0.5, 0.2555], ["H", 0.5, 0.8333, 0.2555], ["H", 0.5, 0.3333, 0.2555], ["H", 0.6667, 0.6667, 0.2555], ["H", 0.8333, 0.0, 0.2555], ["H", 0.6667, 0.1667, 0.2555], ["H", 0.8333, 0.5, 0.2555], ["H", 0.0, 0.8333, 0.2555], ["H", 0.0, 0.3333, 0.2555], ["O", 0.0608, 0.8616, 0.7546], ["O", 0.4475, 0.9385, 0.8966], ["O", 0.9772, 0.4658, 0.6287], ["La", 0.3934, 0.5528, 0.7313], ["O", 0.9005, 0.3691, 0.8687], ["O", 0.5369, 0.0662, 0.7535], ["O", 0.4134, 0.4575, 0.6863], ["La", 0.8677, 0.9486, 0.6682], ["O", 0.3248, 0.2036, 0.6302], ["Zr", 0.4729, 0.4941, 0.8757], ["N", 0.1188, 0.0097, 0.9087], ["O", 0.1555, 0.828, 0.962], ["Zr", 0.126, 0.0852, 0.7413], ["La", 0.4797, 0.825, 0.6647], ["O", 0.9865, 0.1433, 0.8614], ["O", 0.9811, 0.8833, 0.8382], ["N", 0.6658, 0.3363, 0.9607], ["O", 0.4997, 0.9996, 0.9628], ["N", 0.9547, 0.6548, 0.9086], ["O", 0.4199, 0.3731, 0.912], ["O", 0.1741, 0.6028, 0.8527], ["N", 0.2921, 0.085, 0.7172], ["O", 0.0296, 0.0144, 0.6304], ["O", 0.2727, 0.3057, 0.7476], ["La", 0.1706, 0.6606, 0.9253], ["Zr", 0.4701, 0.0714, 0.7963], ["O", 0.9918, 0.9877, 0.9661], ["O", 0.7033, 0.0407, 0.6874], ["O", 0.8644, 0.1612, 0.6304], ["O", 0.828, 0.1444, 0.9643], ["N", 0.2958, 0.3682, 0.8518], ["La", 0.2982, 0.3185, 0.7988], ["La", 0.1642, 0.5886, 0.7952], ["N", 0.8198, 0.4641, 0.7011], ["O", 0.4624, 0.7908, 0.7209], ["O", 0.6569, 0.3618, 0.63], ["Zr", 0.324, 0.4697, 0.9394], ["La", 0.187, 0.0925, 0.8619], ["Zr", 0.102, 0.3775, 0.8596], ["La", 0.919, 0.593, 0.8573], ["O", 0.9981, 0.8299, 0.6878], ["Zr", 0.9892, 0.8326, 0.9351], ["O", 0.1491, 0.5569, 0.7458], ["N", 0.0992, 0.0814, 0.7896], ["La", 0.9732, 0.3668, 0.7209], ["O", 0.8396, 0.6704, 0.6311], ["N", 0.167, 0.3236, 0.9629], ["O", 0.3095, 0.6356, 0.6312], ["La", 0.2516, 0.0123, 0.6634], ["O", 0.7644, 0.0604, 0.9048], ["N", 0.4714, 0.667, 0.8941], ["O", 0.3238, 0.1679, 0.966], ["O", 0.608, 0.558, 0.7517], ["La", 0.0156, 0.1469, 0.9284], ["O", 0.9933, 0.6652, 0.8077], ["La", 0.5095, 0.2846, 0.7382], ["O", 0.7865, 0.811, 0.9232], ["Zr", 0.1076, 0.8878, 0.8005], ["La", 0.251, 0.3974, 0.6513], ["O", 0.7022, 0.7511, 0.6973], ["O", 0.0592, 0.3435, 0.8144], ["O", 0.005, 0.501, 0.963], ["O", 0.6811, 0.587, 0.8591], ["O", 0.6377, 0.0966, 0.82], ["La", 0.6335, 0.6697, 0.7989], ["La", 0.0412, 0.6358, 0.6643], ["La", 0.8338, 0.32, 0.9325], ["N", 0.5014, 0.0201, 0.637], ["La", 0.8925, 0.0729, 0.8107], ["La", 0.8007, 0.856, 0.874], ["La", 0.6833, 0.9628, 0.7347], ["La", 0.6805, 0.5234, 0.9305], ["O", 0.2842, 0.8543, 0.7862], ["O", 0.1581, 0.8222, 0.6295], ["O", 0.3946, 0.5884, 0.7902], ["La", 0.5839, 0.869, 0.9332], ["O", 0.7587, 0.8826, 0.7763], ["O", 0.4831, 0.5061, 0.6281], ["O", 0.8388, 0.6731, 0.9664], ["O", 0.113, 0.4444, 0.6841], ["O", 0.2943, 0.0072, 0.8289], ["La", 0.6481, 0.5441, 0.663], ["La", 0.4175, 0.791, 0.8577], ["O", 0.6359, 0.2935, 0.9006], ["O", 0.6489, 0.8419, 0.8378], ["La", 0.6841, 0.1564, 0.8687], ["O", 0.2689, 0.8154, 0.6834], ["N", 0.4795, 0.2579, 0.7875], ["La", 0.7286, 0.227, 0.6568], ["O", 0.1464, 0.4163, 0.9073], ["O", 0.508, 0.5154, 0.965], ["La", 0.8465, 0.691, 0.7268], ["O", 0.6714, 0.8283, 0.6325], ["La", 0.2855, 0.8629, 0.733], ["N", 0.3462, 0.6618, 0.959], ["O", 0.9625, 0.0992, 0.7215], ["La", 0.4211, 0.1274, 0.9292]]}, "definitions": "The barrier for holes is the channel's valence edge less the insulator's, and that for electrons is the insulator's conduction edge less the channel's. By our own rule, the glass's valence edge passes over one filled level for every 20 anions, which in oxides usually puts it 0.2 to 0.7 eV under the highest, and with nitrogen can put it further. Its conduction edge passes over up to as many empty levels that are spread over fewer than ten atoms.", "notes_on_the_results": {"caveats": ["Half or more of this design's stacks partly crystallised, so its mean barriers aren't those of a wholly amorphous insulator."]}, "run_times": ["r²SCAN and HSE06 on the channel's crystal (8 atoms): 8 s on 16 vCPUs (Intel Xeon).", "melt, quench and vibrations of the glass with PET-MAD, 6 runs (98 atoms): 1,315 to 2,232 s each on 4 vCPUs (AMD EPYC).", "r²SCAN relaxation of the glass in the DFT code, 6 runs (98 atoms): 118 to 573 s each on 16 vCPUs (AMD EPYC, Intel Xeon).", "levels of the glass in the DFT code, once with HSE06 and twice with dielectric-dependent PBE0, 6 runs (98 atoms): 279 to 689 s each on 16 vCPUs (AMD EPYC).", "melt and quench of the insulator on the channel with PET-MAD, 10 runs (265 atoms): 795 to 1,283 s each on 16 vCPUs (AMD EPYC, Intel Xeon).", "r²SCAN relaxation of the stack in the DFT code, 10 runs (361 atoms): 235 to 1,020 s each on 16 vCPUs (AMD EPYC, Intel Xeon)."]}